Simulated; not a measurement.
{"formula": "PbMnOsO6", "space_group": "P-31c", "property": "altermagnetism and spin splitting", "method": {"name": "r²SCAN+U (U = 1.7 eV on Mn)", "program": "dft", "known_error": "Its classing of a given order agreed with a second analysis for all 137 antiferromagnets in our tests, so it is as sure as the calculated order and structure."}, "notes": ["These values belong to the calculated collinear order, which may well not be the real one, and another order would have others.", "The values leave out spin–orbit coupling.", "The remaining notes are on the crystal's structure and ground state.", "The magnetic orders were compared without spin–orbit coupling, which is strong on Os, and can change which is lowest.", "r²SCAN+U can choose the wrong magnetic order, or give one to a crystal that really has none."], "caution": "The crystal's structure or ground state is in some doubt; see the notes after the results.", "structure": {"cell": {"a": 5.098, "c": 10.502}, "sites": [["Pb", "2b", 0, 0, 0], ["Mn", "2c", "1/3", "2/3", 0.25], ["Os", "2d", "2/3", "1/3", 0.25], ["O", "12i", -0.0028, 0.3791, 0.6499]], "relaxed_in": "r²SCAN+U (U = 1.7 eV on Mn)", "starting_structure": "a calculated one from the Alexandria database"}, "values": {"is_altermagnet": false, "largest_spin_moment_within_a_sphere_μB": 2.59}, "ground_state": {"method": "r²SCAN+U", "program": "dft", "energy_above_hull_meV_per_atom": 17, "magnetic_order": "antiferromagnetic", "kind_of_order_is_decided_in_this_method": false}, "notes_on_the_results": {"notes": ["In the calculated order, spins are opposed in 2/3 of the Mn–Os pairs at 2.94 Å. The real crystal's pattern can be another.", "It isn't an altermagnet, since a translation takes one spin's atoms to the other's, which makes the two spins' bands the same at every k-point. None of the orders that were searched is one.", "The remaining notes are on the crystal's structure and ground state.", "The magnetic order is undecided, since the lowest states are too close to rank with confidence.", "In its magnetic order, a distortion strains the crystal by up to 0.8% and shifts atoms by up to 0.03 Å, which is averaged out in the structure that is given.", "The crystal comes out as a metal with its U, which suits insulators: a U favours moments, and an order of charges or orbitals that would open a gap can be missed."]}}